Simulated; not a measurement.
{"formula": "Sc3HfIr4", "space_group": "I4/mmm", "property": "orbital make-up of the electronic states", "method": {"name": "r²SCAN, with Löwdin's projections of the states", "program": "our DFT code", "known_error": "In our tests on 61 crystals, our DFT code and VASP agreed within 0.05 eV on a centre and 1 point on a share nine times in ten, but another choice of orbitals often changes a share by 10 to 60% of itself, and typically moves a centre by 0.1 eV, or by 0.3 for an early metal's d and 0.7 for a metal's p."}, "notes": ["Our DFT code projects the states on free atoms' orbitals, made orthogonal by Löwdin's method, and our own script averages over energy, so counts and shares are approximate.", "A shell's centre is the mean energy of the middle 80% of its filled states, over all its element's atoms, and its marks are the means around their 10% and 90% points. Its count includes its share of the bonds, so a formally empty shell has one too.", "Energies are from the Fermi level, and states are counted down to −12 eV, or −17 for Sc 3d and Hf 5d. A shell may have gaps between its marks, so its centre is a mean and needn't be a level. Weight in a distant band can pull a mark far out, and the centre too.", "Densities of states are of both spins, and are converged to about 5%, except beside narrow peaks and in dips. Those at the Fermi level are averaged over about 0.1 eV, so beside a steep edge they take in its tail.", "The rest of the states lies in shells that aren't named, such as most elements' outer s, or in no orbital, as between the atoms. Most metals' empty p shells aren't projected on, so their neighbours' counts and shares take in part of that weight.", "The d shell of Sc is wide enough to take in part of the neighbours' states, so its weight in the filled states and at the Fermi level can be too high.", "These states are calculated without spin–orbit coupling, which would split Hf 5d and Ir 5d."], "values": {"filled_shells": {"Sc 3d": {"electrons_per_atom": 1.8, "centre_eV": -3.28, "lower_mark_eV": -5.3, "upper_mark_eV": -1.3}, "Hf 5d": {"electrons_per_atom": 3.0, "centre_eV": -3.73, "lower_mark_eV": -5.5, "upper_mark_eV": -1.4}, "Ir 5d": {"electrons_per_atom": 8.1, "centre_eV": -3.39, "lower_mark_eV": -4.9, "upper_mark_eV": -1.9}}, "states_at_the_fermi_level_per_eV_per_atom": 0.5, "mean_states_per_eV_per_atom_in_ranges_from_the_fermi_level": {"−1.5 to 0 eV": 0.29, "−0.3 to 0 eV": 0.44, "0 to 0.3 eV": 0.53, "0 to 1.5 eV": 0.81}, "shares_at_the_fermi_level_percent": {"Ir 5d": 57, "Sc 3d": 17, "Hf 5d": 8, "the rest": 18}, "states_at_the_fermi_level_per_eV_per_atom_of_its_element": {"Sc 3d": 0.23, "Hf 5d": 0.31, "Ir 5d": 0.58}}, "structure": {"cell": {"a": 4.624, "c": 12.605}, "sites": [["Sc", "2a", 0, 0, 0], ["Sc", "4e", 0, 0, 0.2483], ["Hf", "2b", 0, 0, 0.5], ["Ir", "8g", 0, 0.5, 0.1241]], "relaxed_in": "r²SCAN", "starting_structure": "a calculated one from the Alexandria database"}, "ground_state": {"method": "r²SCAN", "program": "our DFT code", "energy_above_hull_meV_per_atom": 12, "magnetic_order": "none"}, "notes_on_the_results": {"notes": ["Within 1.5 eV of the Fermi level the density of states, per eV and atom and averaged over about 0.1 eV, is highest (1.32) at the upper end of that range. Within 1.5 eV of the Fermi level it is lowest (0.10) at −0.45 eV."]}, "run_times": {"this_property": ["Our DFT code, r²SCAN single point with density of states (8 atoms, 8×8×8 k-mesh, 15×15×15 k-mesh for the density of states): 20 s on 16 vCPUs (AMD EPYC)."]}}